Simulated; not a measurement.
{"formula": "Y3MnAlS7", "space_group": "P6_3", "property": "shifts of the vibrations at Γ with pressure", "method": {"name": "harmonic modes at Γ, from force constants by displacements in r²SCAN, in cells with 2% less and more volume, with the shape and atoms relaxed, in the same magnetic order", "program": "The DFT code, with our own scripts for the modes and their slopes", "known_error": "We haven't tested a magnet's slopes against measurement, but in 14 insulators without moments, half of 62 measured slopes, all under 10 cm⁻¹ per GPa, were met within 0.4."}, "notes": ["A Grüneisen parameter is −d ln ν/d ln V, and a slope is that times the frequency over the bulk modulus, both at zero pressure and 0 K.", "In our tests, two codes' Grüneisen parameters differed by up to 0.15 for lines above 170 cm⁻¹, and mostly by up to 0.4 for those from 90 to 150, and none under 90 was compared. For a line near 90 cm⁻¹ that pressure softens fast, they were −5.9 and −4.4.", "Polar modes are taken at their transverse frequencies.", "The remaining notes are on the crystal's structure and ground state.", "r²SCAN can choose the wrong magnetic order, or give one to a crystal that really has none."], "caution": "The crystal's structure or ground state is in some doubt; see the notes after the results.", "structure": {"cell": {"a": 9.683, "c": 6.148}, "sites": [["Y", "6c", 0.1514, 0.3799, 0], ["Mn", "2a", 0, 0, 0.3217], ["Al", "2b", "1/3", "2/3", 0.4241], ["S", "2b", "1/3", "2/3", 0.7875], ["S", "6c", 0.0934, 0.5733, 0.2679], ["S", "6c", 0.1043, 0.2425, 0.5876]], "relaxed_in": "r²SCAN", "starting_structure": "a calculated one from the Materials Project"}, "values": {"highest_mode_slope_cm-1_per_GPa": 7.4, "highest_mode_gruneisen_parameter": 0.96, "least_gruneisen_parameter_of_modes_from_50_cm-1": -0.2, "modes": [{"frequency_cm-1": 64, "symmetry": "A", "allowed_in": "Raman and infrared", "gruneisen_parameter": -0.2, "slope_cm-1_per_GPa": -0.2, "kinetic_energy_and_motion": "Y 81%, S 18%"}, {"frequency_cm-1": 86, "symmetry": "B", "allowed_in": "neither Raman nor infrared", "gruneisen_parameter": 3.0, "slope_cm-1_per_GPa": 4.1, "kinetic_energy_and_motion": "Y 87%"}, {"frequency_cm-1": 91, "symmetry": "E2", "allowed_in": "Raman", "gruneisen_parameter": 1.5, "slope_cm-1_per_GPa": 2.1, "kinetic_energy_and_motion": "Y 77%, S 20%"}, {"frequency_cm-1": 98, "symmetry": "A", "allowed_in": "Raman and infrared", "gruneisen_parameter": 2.0, "slope_cm-1_per_GPa": 3.1, "kinetic_energy_and_motion": "Mn 63%, S 22%"}, {"frequency_cm-1": 98, "symmetry": "E1", "allowed_in": "Raman and infrared", "gruneisen_parameter": 2.1, "slope_cm-1_per_GPa": 3.3, "kinetic_energy_and_motion": "Y 77%"}, {"frequency_cm-1": 105, "symmetry": "E1", "allowed_in": "Raman and infrared", "gruneisen_parameter": 0.6, "slope_cm-1_per_GPa": 1.0, "kinetic_energy_and_motion": "Y 70%, Mn 18%"}, {"frequency_cm-1": 105, "symmetry": "E2", "allowed_in": "Raman", "gruneisen_parameter": 0.6, "slope_cm-1_per_GPa": 1.1, "kinetic_energy_and_motion": "Y 54%, Mn 25%, S 18%"}, {"frequency_cm-1": 109, "symmetry": "B", "allowed_in": "neither Raman nor infrared", "gruneisen_parameter": 0.8, "slope_cm-1_per_GPa": 1.3, "kinetic_energy_and_motion": "Y 65%, S 22%"}, {"frequency_cm-1": 115, "symmetry": "E2", "allowed_in": "Raman", "gruneisen_parameter": 1.3, "slope_cm-1_per_GPa": 2.4, "kinetic_energy_and_motion": "Y 73%, S 16%"}, {"frequency_cm-1": 134, "symmetry": "E2", "allowed_in": "Raman", "gruneisen_parameter": 1.0, "slope_cm-1_per_GPa": 2.1, "kinetic_energy_and_motion": "Mn 44%, S 25%, Y 23%"}, {"frequency_cm-1": 137, "symmetry": "E1", "allowed_in": "Raman and infrared", "gruneisen_parameter": 1.1, "slope_cm-1_per_GPa": 2.4, "kinetic_energy_and_motion": "S 50%, Al 18%, Y 17%"}, {"frequency_cm-1": 158, "symmetry": "E2", "allowed_in": "Raman", "gruneisen_parameter": 0.7, "slope_cm-1_per_GPa": 1.8, "kinetic_energy_and_motion": "S 47%, Y 26%, Al 24%"}, {"frequency_cm-1": 159, "symmetry": "B", "allowed_in": "neither Raman nor infrared", "gruneisen_parameter": 1.1, "slope_cm-1_per_GPa": 2.8, "kinetic_energy_and_motion": "Y 56%, Mn 28%, S 15%"}, {"frequency_cm-1": 159, "symmetry": "A", "allowed_in": "Raman and infrared", "gruneisen_parameter": 3.1, "slope_cm-1_per_GPa": 7.9, "kinetic_energy_and_motion": "S 69%, Mn 19%"}, {"frequency_cm-1": 162, "symmetry": "E1", "allowed_in": "Raman and infrared", "gruneisen_parameter": 1.0, "slope_cm-1_per_GPa": 2.7, "kinetic_energy_and_motion": "S 46%, Y 39%"}, {"frequency_cm-1": 172, "symmetry": "B", "allowed_in": "neither Raman nor infrared", "gruneisen_parameter": 1.56, "slope_cm-1_per_GPa": 4.3, "kinetic_energy_and_motion": "S 63%, Mn 28%"}, {"frequency_cm-1": 180, "symmetry": "A", "allowed_in": "Raman and infrared", "gruneisen_parameter": 1.21, "slope_cm-1_per_GPa": 3.5, "kinetic_energy_and_motion": "S 52%, Y 42%"}, {"frequency_cm-1": 186, "symmetry": "B", "allowed_in": "neither Raman nor infrared", "gruneisen_parameter": 1.15, "slope_cm-1_per_GPa": 3.4, "kinetic_energy_and_motion": "S 47%, Y 36%, Mn 15%"}, {"frequency_cm-1": 197, "symmetry": "E1", "allowed_in": "Raman and infrared", "gruneisen_parameter": 1.17, "slope_cm-1_per_GPa": 3.7, "kinetic_energy_and_motion": "S 76%, Y 23%"}, {"frequency_cm-1": 202, "symmetry": "E2", "allowed_in": "Raman", "gruneisen_parameter": 0.91, "slope_cm-1_per_GPa": 2.9, "kinetic_energy_and_motion": "S 84%"}, {"frequency_cm-1": 203, "symmetry": "A", "allowed_in": "Raman and infrared", "gruneisen_parameter": 1.47, "slope_cm-1_per_GPa": 4.7, "kinetic_energy_and_motion": "S 72%, Y 19%"}, {"frequency_cm-1": 205, "symmetry": "A", "allowed_in": "Raman and infrared", "gruneisen_parameter": 0.99, "slope_cm-1_per_GPa": 3.2, "kinetic_energy_and_motion": "S 55%, Y 40%"}, {"frequency_cm-1": 212, "symmetry": "E2", "allowed_in": "Raman", "gruneisen_parameter": 1.51, "slope_cm-1_per_GPa": 5.1, "kinetic_energy_and_motion": "S 81%, Y 16%"}, {"frequency_cm-1": 214, "symmetry": "E1", "allowed_in": "Raman and infrared", "gruneisen_parameter": 0.6, "slope_cm-1_per_GPa": 2.0, "kinetic_energy_and_motion": "S 75%"}, {"frequency_cm-1": 225, "symmetry": "A", "allowed_in": "Raman and infrared", "gruneisen_parameter": 1.44, "slope_cm-1_per_GPa": 5.2, "kinetic_energy_and_motion": "S 62%, Y 38%"}, {"frequency_cm-1": 226, "symmetry": "B", "allowed_in": "neither Raman nor infrared", "gruneisen_parameter": 1.05, "slope_cm-1_per_GPa": 3.8, "kinetic_energy_and_motion": "S 49%, Y 34%"}, {"frequency_cm-1": 232, "symmetry": "E1", "allowed_in": "Raman and infrared", "gruneisen_parameter": 1.12, "slope_cm-1_per_GPa": 4.1, "kinetic_energy_and_motion": "S 81%"}, {"frequency_cm-1": 233, "symmetry": "B", "allowed_in": "neither Raman nor infrared", "gruneisen_parameter": 2.21, "slope_cm-1_per_GPa": 8.2, "kinetic_energy_and_motion": "S 94%"}, {"frequency_cm-1": 234, "symmetry": "E2", "allowed_in": "Raman", "gruneisen_parameter": 1.01, "slope_cm-1_per_GPa": 3.8, "kinetic_energy_and_motion": "S 92%"}, {"frequency_cm-1": 242, "symmetry": "E1", "allowed_in": "Raman and infrared", "gruneisen_parameter": 1.66, "slope_cm-1_per_GPa": 6.4, "kinetic_energy_and_motion": "S 96%"}, {"frequency_cm-1": 244, "symmetry": "E2", "allowed_in": "Raman", "gruneisen_parameter": 1.84, "slope_cm-1_per_GPa": 7.1, "kinetic_energy_and_motion": "S 88%"}, {"frequency_cm-1": 263, "symmetry": "E1", "allowed_in": "Raman and infrared", "gruneisen_parameter": 1.45, "slope_cm-1_per_GPa": 6.1, "kinetic_energy_and_motion": "S 89%"}, {"frequency_cm-1": 265, "symmetry": "E2", "allowed_in": "Raman", "gruneisen_parameter": 0.87, "slope_cm-1_per_GPa": 3.6, "kinetic_energy_and_motion": "S 93%"}, {"frequency_cm-1": 271, "symmetry": "B", "allowed_in": "neither Raman nor infrared", "gruneisen_parameter": 0.65, "slope_cm-1_per_GPa": 2.8, "kinetic_energy_and_motion": "S 82%"}, {"frequency_cm-1": 272, "symmetry": "A", "allowed_in": "Raman and infrared", "gruneisen_parameter": 0.45, "slope_cm-1_per_GPa": 2.0, "kinetic_energy_and_motion": "S 83%, Al 16%"}, {"frequency_cm-1": 279, "symmetry": "E2", "allowed_in": "Raman", "gruneisen_parameter": 1.06, "slope_cm-1_per_GPa": 4.7, "kinetic_energy_and_motion": "S 95%"}, {"frequency_cm-1": 280, "symmetry": "B", "allowed_in": "neither Raman nor infrared", "gruneisen_parameter": 0.75, "slope_cm-1_per_GPa": 3.3, "kinetic_energy_and_motion": "S 89%"}, {"frequency_cm-1": 295, "symmetry": "A", "allowed_in": "Raman and infrared", "gruneisen_parameter": 0.48, "slope_cm-1_per_GPa": 2.2, "kinetic_energy_and_motion": "S 89%"}, {"frequency_cm-1": 302, "symmetry": "E1", "allowed_in": "Raman and infrared", "gruneisen_parameter": 0.98, "slope_cm-1_per_GPa": 4.7, "kinetic_energy_and_motion": "S 85%"}, {"frequency_cm-1": 303, "symmetry": "B", "allowed_in": "neither Raman nor infrared", "gruneisen_parameter": 0.5, "slope_cm-1_per_GPa": 2.4, "kinetic_energy_and_motion": "S 91%"}, {"frequency_cm-1": 362, "symmetry": "A", "allowed_in": "Raman and infrared", "gruneisen_parameter": 0.73, "slope_cm-1_per_GPa": 4.2, "kinetic_energy_and_motion": "S 99%"}, {"frequency_cm-1": 366, "symmetry": "B", "allowed_in": "neither Raman nor infrared", "gruneisen_parameter": 0.75, "slope_cm-1_per_GPa": 4.4, "kinetic_energy_and_motion": "S 97%"}, {"frequency_cm-1": 438, "symmetry": "E1", "allowed_in": "Raman and infrared", "gruneisen_parameter": 0.68, "slope_cm-1_per_GPa": 4.8, "kinetic_energy_and_motion": "Al 55%, S 44%; stretches Al–S"}, {"frequency_cm-1": 453, "symmetry": "E2", "allowed_in": "Raman", "gruneisen_parameter": 0.64, "slope_cm-1_per_GPa": 4.6, "kinetic_energy_and_motion": "Al 56%, S 43%; stretches Al–S"}, {"frequency_cm-1": 477, "symmetry": "A", "allowed_in": "Raman and infrared", "gruneisen_parameter": 1.0, "slope_cm-1_per_GPa": 7.6, "kinetic_energy_and_motion": "Al 60%, S 40%; stretches Al–S"}, {"frequency_cm-1": 481, "symmetry": "B", "allowed_in": "neither Raman nor infrared", "gruneisen_parameter": 0.96, "slope_cm-1_per_GPa": 7.4, "kinetic_energy_and_motion": "Al 62%, S 38%; stretches Al–S"}], "bulk_modulus_GPa": 63, "percent_change_of_axes_for_1_percent_of_volume": {"a": 0.33, "c": 0.33}}, "ground_state": {"method": "r²SCAN", "program": "dft", "energy_above_hull_meV_per_atom": 12, "magnetic_order": "antiferromagnetic"}, "notes_on_the_results": {"notes": ["A separate calculation of its harmonic spectrum, by frozen waves, found no imaginary mode at its own wavevectors.", "The remaining notes are on the crystal's structure and ground state.", "Without a U, the gap in r²SCAN of a compound with moments on an open d shell can be several times too narrow."]}, "run_times": {"this_property": ["r²SCAN relaxation in a fixed cell, 7 runs (24 atoms, 96 k-points, spin-polarised): from 32 s (3 steps) to 79 s (5 steps) on 16 vCPUs (AMD EPYC), summing to 6.4 min.", "r²SCAN finite-difference Γ-point phonons with their ground state, 3 runs (24 atoms, 45 k-points, spin-polarised): 12 to 13 min each on 16 vCPUs (AMD EPYC), summing to 38 min.", "Together these used 12 vCPU-hours."]}}